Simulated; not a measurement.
{"formula": "Y3Se2S2", "space_group": "C2/m", "property": "optical response and colour of a metal", "method": {"name": "r²SCAN+rVV10", "program": "dft", "known_error": "In our tests on 21 metals, its reflectance near 633 nm missed the measured one by 4 percentage points in the median, but by 19 to 28 in copper, TiN and AuAl₂, and in an earlier test by 38 in VN."}, "notes": ["The spectrum is that of independent particles, without local fields or spin–orbit coupling. The free electrons' damping isn't calculated, but taken as 0.1 eV. The transitions between bands are smeared by 0.1 eV, and their lifetimes, which would smooth peaks and dips, are left out.", "A reflectance is a flat surface's at normal incidence, and the colour is that of its mirror reflection in daylight. They and ε are means over polarisations. The film is free-standing and has that mean ε, and the sunlight is AM1.5G. The sphere is far smaller than the wavelength, and a value for a range is a mean over photon energy. The dip is the lowest clear local minimum from 390 to 750 nm, and its place is only rough.", "The lowest plasmon is taken as the first energy at which ε₁ rises through zero with an ε₂ under 2, or under 5 if that zero is sharp. The strongest peak of energy loss can lie far higher."], "values": {"unscreened_plasma_energy_of_free_electrons_eV": 3.21, "least_unscreened_plasma_energy_over_polarisations_eV": 2.87, "polarisation_of_plasmon_and_onset": "in the direction in which the crystal conducts best", "lowest_plasmon_eV": 1.52, "interband_onset_eV": null, "width_of_clear_window_above_plasmon_eV": 1.58, "reflectance_percent": {"450 nm": 17, "550 nm": 12, "633 nm": 8, "650 nm": 8}, "permittivity_at_633_nm": {"ε1": 3.0, "ε2": 0.77}, "dip_in_reflectance": {"wavelength_nm": 730, "reflectance_percent": 5}, "interband_ε2": {"0.5 eV": 5.7, "0.75 eV": 3.4, "1 eV": 3.2, "1.25 eV": 2.2, "1.5 eV": 0.95, "2 eV": 0.61, "3 eV": 0.75, "5 eV": 5.7}, "colour_CIELAB": {"L*": 41, "a*": -2, "b*": -13, "C*": 13}, "sunlight_absorbed_by_an_opaque_piece_percent": 69, "daylight_through_a_10_nm_film_percent": 90, "width_of_hyperbolic_range_eV": 0.02, "absorption_of_a_small_sphere_in_water_um2_per_um3": {"400 to 700 nm": 2.7, "700 to 1350 nm": 22}, "mean_interband_ε2_from_800_to_2500_nm": 2.9}, "structure": {"cell": {"a": 13.358, "b": 4.021, "c": 6.905, "beta": 103.58}, "sites": [["Y", "2a", 0, 0, 0], ["Y", "4i", 0.2444, 0, 0.7376], ["Se", "4i", 0.3803, 0, 0.1368], ["S", "4i", 0.1367, 0, 0.3571]], "relaxed_in": "r²SCAN+rVV10", "starting_structure": "a calculated one from the Alexandria database"}, "ground_state": {"method": "r²SCAN+rVV10", "program": "dft", "energy_above_hull_meV_per_atom": 14, "magnetic_order": "none"}, "notes_on_the_results": {"notes": ["The free electrons' plasma energy is 3.21 eV (3.7 along b, 3.0 at 27° from a and 2.9 at 14° from c). The plasmon is given for light polarised in the direction in which the crystal conducts best. With the transitions between bands, the lowest plasmon lies at 1.52 eV, where that polarisation's ε₁ rises through zero and ε₂, with the free electrons' part, is 0.78.", "Up to 8 eV, the mean ε₂ of the transitions between bands has a local peak of 7.5 at 6.5 eV. For light polarised in the direction in which the crystal conducts best, the ε₂ of the transitions between bands is already over 1 at 0.3 eV, the lowest energy that is looked at, so no onset is given. But it falls under 1 higher up. Counting only energies below 5 eV, it stays there longest from 0.94 eV, and that stretch ends at 3.10 eV. It stays under 1 from the plasmon up to 3.10 eV, which is a clear window of 1.58 eV.", "At 633 nm, depending on the polarisation, the reflectance runs from 7 to 10%, a contrast of 3 points.", "Between 0.5 and 5 eV, a small sphere of it in water absorbs with its most prominent peak at 1.23 eV, where its cross-section for each volume is 49 μm² per μm³ and ε is −3.5 + 1.2i for the polarisation that absorbs most. The sphere's plasmon needs ε₁ near −3.5 and a small ε₂.", "From 7.53 eV to 7.76 eV, ε₁ is negative for one polarisation and positive for another, and that is the widest of several such stretches. But to count as hyperbolic it has to be larger in size than ε₂ in both, and no such range is 0.05 eV wide. Within that stretch it comes nearest at 7.65 eV, where ε is −0.53 + 6.9i at 24° from c and 0.55 + 6.6i along b.", "The remaining notes are on the crystal's structure and ground state.", "Another structure of this formula, one from Alexandria in space group C2/m too but with its atoms arranged differently, lies 12 meV per atom below the crystal."]}, "run_times": {"this_property": ["r²SCAN+rVV10 single point with independent-particle optics (7 atoms, 392 k-points, 196-point k-mesh for the optics, 106 bands, k·p interpolation between the k-points): 28 s on 16 vCPUs (AMD EPYC)."]}}